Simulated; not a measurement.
{"formula": "Na2RaP2", "space_group": "I4/mmm", "property": "relaxed structure and formation energy", "method": {"name": "r²SCAN+rVV10", "program": "dft", "known_error": "On compounds with a large volume per atom in our tests, it missed measured formation enthalpies by 0.06 eV per atom and volumes by 1.7% on average."}, "notes": ["A learned potential took the relaxation's first steps, and DFT finished it. No distortion of lower symmetry was looked for, except any that an order of spins or orbitals brings, so the crystal may be unstable against one.", "The values with spin–orbit coupling rest on a further run, with no atom moved. All the others leave it out.", "The hull is built from a list of measured and predicted phases of these elements, in the same method. Most of those were relaxed by a learned potential and then loosely by DFT, which in a few left the potential's cell as it was.", "The formation energy is relative to bcc Na, bcc Ra and black P (measured enthalpies usually start from red P or else from white P, which lies higher).", "Our list of phases has no other structure of this formula, so none was compared.", "Nearly all the compounds of Ra from which the hull is built are copies of like elements' compounds, so a missing competing phase is likelier than usual.", "Radium has no stable isotope, so this crystal is radioactive."], "caution": "Some of these results are doubtful; see the notes after them.", "structure": {"cell": {"a": 4.678, "c": 11.582}, "sites": [["Na", "4d", 0, 0.5, 0.25], ["Ra", "2a", 0, 0, 0], ["P", "4e", 0, 0, 0.4009]], "relaxed_in": "r²SCAN+rVV10", "before_relaxation": {"source": "a guess, made by putting other elements into another crystal's structure, with its cell estimated from like compounds, by learned potentials and a fit to DFT's volumes", "space_group": "I4/mmm", "cell": {"a": 4.712, "c": 11.813}, "sites": [["Na", "4d", 0, 0.5, 0.25], ["Ra", "2a", 0, 0, 0], ["P", "4e", 0, 0, 0.4036]]}}, "values": {"formation_energy_eV_per_atom": -0.727, "energy_above_hull_meV_per_atom": 18, "cohesive_energy_eV_per_atom": 2.93, "band_gap_eV": 0.55, "gap_is_direct": false, "least_direct_gap_eV": 0.78, "density_g_per_cm3": 4.38, "volume_Å3_per_atom": 25.34, "magnetic_order": "none", "formation_energy_with_spin_orbit_eV_per_atom": -0.728, "band_gap_with_spin_orbit_eV": 0.55, "least_direct_gap_with_spin_orbit_eV": 0.76, "dimensions_of_bonding": 3, "is_polar": false, "nearest_neighbours_Å": {"P–P": 2.3, "Na–P": 2.92, "Ra–P": 3.5}, "neighbours": {"Na": "4 P at 2.92 Å [NaP₄ tetrahedron]", "Ra": "8 P at 3.50 Å", "P": "1 P at 2.30 Å, 4 Na at 2.92 Å and 4 Ra at 3.50 Å"}, "shortest_distances_of_other_pairs_Å": {"Na–Na": 3.31, "Na–Ra": 3.72}, "lowest_mixture_of_other_formulas": [{"formula": "Na4Ra3P4", "space_group": "Immm", "share_of_atoms": 0.642, "formation_energy_eV_per_atom": -0.828, "structure_is_by_analogy": true}, {"formula": "Na5P4", "space_group": "C2/m", "share_of_atoms": 0.3, "formation_energy_eV_per_atom": -0.507, "structure_is_by_analogy": true}, {"formula": "Ra3P4", "space_group": "Fdd2", "share_of_atoms": 0.058, "formation_energy_eV_per_atom": -1.04, "structure_is_by_analogy": true}], "energy_above_that_mixture_meV_per_atom": 18}, "notes_on_the_results": {"notes": ["With a gap as narrow as this crystal's, r²SCAN+rVV10 can put the wrong valley lowest, as it does in Ge.", "Through its 4 P, Na shares edges with 4 Na and 4 Ra, and corners with 4 Na (Na–P–Na 106°) and 8 Ra. Through its 8 P, Ra shares faces with 4 Ra, edges with 8 Na and 4 Ra, and corners with 16 Na.", "The relaxed crystal is itself among the listed phases, one built by analogy with a form of Na₂BaP₂.", "No moments survive from a start with parallel spins.", "The band gap is indirect, from a point near k = (0.38, 0, 1) to a point near k = (0, 0, 0.78). The least direct gap lies at a point near k = (0, 0, 0.89). Here k is in the reciprocal axes of the conventional cell.", "At its size, the gap in r²SCAN+rVV10 is typically 20 to 40% too narrow, by our tests, and can be under half the real one."]}, "run_times": {"relaxation_and_ground_state": ["The learned potential PET-MAD, first guess at the structure, which DFT may not use (5 atoms): 9 s on 4 vCPUs (Intel Xeon).", "r²SCAN+rVV10 single point, 3 runs (5 atoms): from 10 s (128 k-points) to 24 s (75 k-points, spin-polarised) on 4 vCPUs (Intel Xeon), summing to 52 s.", "r²SCAN+rVV10 relaxation (5 atoms, 147 k-points, 5 steps): 42 s on 4 vCPUs (Intel Xeon).", "r²SCAN+rVV10 single point with band energies, 4 runs (5 atoms, 200 k-points): from 11 s (bands at 12 k-points) to 27 s (bands at 100 k-points) on 4 vCPUs (Intel Xeon), summing to 62 s.", "r²SCAN+rVV10+SOC single point with band energies (5 atoms, 128 k-points, bands at 10 k-points): 33 s on 4 vCPUs (Intel Xeon).", "Together these used 13 vCPU-minutes."]}}